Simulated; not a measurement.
{"formula": "Ca2Ir3In9", "space_group": "Cmcm", "property": "electric field gradients and quadrupole couplings", "method": {"name": "r²SCAN", "program": "dft", "known_error": "In our tests on 74 crystals, 83 quadrupole couplings of various elements lay typically 10% from the measured ones, and within 25% four times in five, though small ones can be far off."}, "notes": ["Spin–orbit coupling is left out, which can move the gradients at and beside Ir and In. In our tests it moved some heavy elements' by next to nothing, and Bi's in Bi₂Se₃ by over half."], "caution": "Some of these results are doubtful; see the notes after them.", "values": {"sites": null}, "structure": {"cell": {"a": 14.044, "b": 8.141, "c": 10.472}, "sites": [["Ca", "8g", 0.1645, 0.1664, 0.25], ["Ir", "4a", 0, 0, 0], ["Ir", "8e", 0.3295, 0, 0], ["In", "4c", 0, 0.8868, 0.25], ["In", "8f", 0, 0.3301, 0.0619], ["In", "8g", 0.1114, 0.5517, 0.25], ["In", "16h", 0.1688, 0.1654, 0.574]], "relaxed_in": "r²SCAN", "starting_structure": "a guess, made by putting other elements into another crystal's structure, and relaxing or resizing it with learned potentials"}, "ground_state": {"method": "r²SCAN", "program": "dft", "energy_above_hull_meV_per_atom": 6, "magnetic_order": "none"}, "notes_on_the_results": {"notes": ["The gradients are for atoms at rest. Vzz is the tensor's principal value of largest size, in 10²¹ V/m², and η its asymmetry. C_Q is the size of eQVzz/h, for ¹⁹¹Ir, which has spin 3/2 and Q = +816 mb (Stone, IAEA, INDC(NDS)-0833, 2021). A site's number counts its element's sites in the structure's order. None is given as a value, since a gradient at Ir didn't settle.", "At Ir1, Vzz = −4.74 at 53° to its shortest bond (to In) and η = 0.23, so ¹⁹¹Ir has C_Q = 93.5 MHz and its NQR line at 47.2 MHz.", "The gradient at Ir2 didn't settle, since its Vzz of about +2.02 changes by 0.56 on a coarser mesh of k-points.", "By Löwdin's projections, Ir1's d orbitals hold 8.24 electrons, and dxy + dx²−y² − (dxz + dyz)/2 − dz² is +0.04, with z along the axis of Vzz. These counts move charge from anions to cations, so they compare only between sites with like neighbours, and to about 0.03 electron. A positive imbalance makes Vzz more positive, but uneven p orbitals, which aren't counted, often outweigh it.", "Vzz at other sites: Ca +0.33, In1 −14.3, In2 +19.5, In3 −13.7, In4 +12.9.", "At another element's site that isn't called unsure, a coarser mesh of k-points may change the gradient by up to a quarter, or by 0.04 × 10²¹ V/m² where it is small."]}, "run_times": {"this_property": ["r²SCAN single point with electric field gradients, 2 runs (28 atoms, 800 eV cutoff): 2.3 min (96 k-points) and 2.5 min (180 k-points) on 16 vCPUs (Intel Xeon).", "r²SCAN single point (28 atoms, 144 k-points): 64 s on 16 vCPUs (Intel Xeon).", "Together these used 93 vCPU-minutes."]}}